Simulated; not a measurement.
{"formula": "Sr2Pd7In12", "space_group": "P-6", "property": "electric field gradients and quadrupole couplings", "method": {"name": "r²SCAN", "program": "our DFT code", "known_error": "In our tests on 74 crystals, 83 quadrupole couplings of various elements lay typically 10% from the measured ones, and within 25% four times in five, though small ones can be far off."}, "notes": ["The gradients are for atoms at rest. Vzz is the tensor's principal value of largest size. A coupling is the size of eQVzz/h, for the isotope's tabulated quadrupole moment Q (Stone, IAEA, INDC(NDS)-0833, 2021). A site's number counts its element's sites in the structure's order.", "Spin–orbit coupling is left out, which can move the gradients at and beside In. In our tests it moved some heavy elements' by next to nothing, and Bi's in Bi₂Se₃ by over half."], "caution": "Some of these results are doubtful; see the notes after them.", "structure": {"cell": {"a": 10.865, "c": 4.438}, "sites": [["Sr", "1a", 0, 0, 0], ["Sr", "1d", "1/3", "2/3", 0.5], ["Pd", "1e", "2/3", "1/3", 0], ["Pd", "3j", 0.0279, 0.4542, 0], ["Pd", "3k", 0.2485, 0.235, 0.5], ["In", "3j", 0.1436, 0.7458, 0], ["In", "3j", 0.3749, 0.1954, 0], ["In", "3k", 0.0257, 0.2801, 0.5], ["In", "3k", 0.5435, 0.4195, 0.5]], "relaxed_in": "r²SCAN", "starting_structure": "a calculated one from the Alexandria database"}, "values": {"sites": {"Sr1": {"Vzz_1e21_V_per_m2": -1.36, "asymmetry": 0.0, "isotope": "87Sr", "quadrupole_coupling_size_MHz": 10.1, "highest_NQR_line_MHz": 1.68}, "Sr2": {"Vzz_1e21_V_per_m2": -3.38, "asymmetry": 0.0, "isotope": "87Sr", "quadrupole_coupling_size_MHz": 24.9, "highest_NQR_line_MHz": 4.16}, "Pd1": {"Vzz_1e21_V_per_m2": null}, "Pd2": {"Vzz_1e21_V_per_m2": 3.33, "asymmetry": 0.67, "isotope": "105Pd", "quadrupole_coupling_size_MHz": 53.1, "highest_NQR_line_MHz": 14.9}, "Pd3": {"Vzz_1e21_V_per_m2": 4.94, "asymmetry": 0.88, "isotope": "105Pd", "quadrupole_coupling_size_MHz": 78.9, "highest_NQR_line_MHz": 21.3}, "In1": {"Vzz_1e21_V_per_m2": -2.66, "asymmetry": 0.68, "Vzz_axis": "at right angles to c", "isotope": "115In", "quadrupole_coupling_size_MHz": 49.6, "highest_NQR_line_MHz": 7.94}, "In2": {"Vzz_1e21_V_per_m2": 8.19, "asymmetry": 0.58, "Vzz_axis": "at right angles to c", "isotope": "115In", "quadrupole_coupling_size_MHz": 153, "highest_NQR_line_MHz": 24.8}, "In3": {"Vzz_1e21_V_per_m2": -7.2, "asymmetry": 0.5, "Vzz_axis": "at right angles to c", "isotope": "115In", "quadrupole_coupling_size_MHz": 134, "highest_NQR_line_MHz": 21.9}, "In4": {"Vzz_1e21_V_per_m2": 7.17, "asymmetry": 0.65, "Vzz_axis": "at right angles to c", "isotope": "115In", "quadrupole_coupling_size_MHz": 134, "highest_NQR_line_MHz": 21.5}}}, "ground_state": {"method": "r²SCAN", "program": "our DFT code", "energy_above_hull_meV_per_atom": 32, "magnetic_order": "none"}, "notes_on_the_results": {"notes": ["In 10²¹ V/m², Vzz comes out as −0.99 (asymmetry 0.00) at Pd1. That isn't given as a value, since it changes much with the k-points.", "At In1, a coarser mesh of k-points changes the gradient by 12%.", "By Löwdin's projections, In2's p orbital along the axis of Vzz holds 0.65 electrons, and the two across it 0.73 each on average; In3's p orbital along the axis of Vzz holds 0.78 electrons, and the two across it 0.69 each on average; In4's p orbital along the axis of Vzz holds 0.59 electrons, and the two across it 0.67 each on average. These counts move charge from anions to cations, so they compare only between sites with like neighbours, and to about 0.03 electron. In our tests an imbalance of under 0.2 electron followed the gradient poorly.", "The gradient at Pd2 and Pd3 is what is left of large parts that cancel. In our repeats of gradients over 0.3 × 10²¹ V/m² that passed our other checks, our DFT code's and VASP's sizes differed by over a quarter at 3 of 36 sites of Pd and 12 of 55 of Pt.", "At Sr1, Sr2, Pd2 and Pd3, a coarser mesh of k-points may change the gradient by up to a quarter, or by 0.04 × 10²¹ V/m² where it is small.", "Where the asymmetry is near 1, Vzz's sign and axis say little."]}, "run_times": {"this_property": ["Our DFT code, r²SCAN single point with electric field gradients, 2 runs (21 atoms): 16 s (275 k-points) and 60 s (504 k-points) on 16 vCPUs.", "Our DFT code, r²SCAN single point (21 atoms, 275 k-points): 64 s on 16 vCPUs (Intel Xeon).", "Together these used 37 vCPU-minutes."]}}